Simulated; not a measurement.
{"formula": "HgCd2Te2Se", "space_group": "Cmc2_1", "property": "point defect", "of": {"defect": "Li on Hg's site"}, "method": {"name": "DD-RSH-CAM supercell at one k-point, with the atoms held where r²SCAN+rVV10 left them after a search in PBEsol, and corrected for its size", "program": "VASP 6.6.1, with our DFT code for the band gap and the permittivities, and pydefect 0.10.1 for the correction", "known_error": "Four deep acceptors' levels were 0.4 to 1.2 eV deeper than measured."}, "notes": ["Charges from +1 to −1 were calculated, in a supercell of 48 atoms whose images lie 10.8 Å apart. There, at one mean-value k-point, away from Γ, VASP relaxed ten defect structures with PBEsol, and then, with r²SCAN+rVV10, the best at each charge that the defect held. A relaxation stops, often at its first step in the second functional, once it is predicted to gain under 4 meV more in the first or 8 meV in the second, and that gain is counted. One that runs out of steps may have up to 50 meV left. The size correction (after Kumagai and Oba) uses a static permittivity of 12.6 to 13.7 by axis.", "Only the nearest neighbours are listed, so longer bonds may be left out.", "A shallow level's depth isn't the hybrid's own, since the model takes its mass and permittivity from the study in r²SCAN.", "The remaining notes are on the crystal's structure and ground state.", "Without spin–orbit coupling, a narrow gap in r²SCAN+rVV10 of a compound of Sb, Te, Hg or Tl can be too wide as well as too narrow.", "With spin–orbit coupling a gap in r²SCAN+rVV10 is usually too narrow, so it needn't be nearer the real one than the gap without."], "caution": "Some of these results are doubtful; see the notes after them.", "structure": {"cell": {"a": 13.528, "b": 7.801, "c": 7.404}, "sites": [["Hg", "4a", 0, 0.1631, 0], ["Cd", "8b", 0.158, 0.3232, 0.4751], ["Te", "8b", 0.1656, 0.3336, 0.8561], ["Se", "4a", 0, 0.1575, 0.361]], "relaxed_in": "r²SCAN+rVV10", "starting_structure": "a calculated one from the Alexandria database"}, "values": {"host_band_gap_eV": 1.35, "stable_charges": [0, -1], "transition_levels": [{"charges": "0/-1", "above_valence_band_eV": 0.03, "below_conduction_band_eV": 1.32, "kind": "shallow acceptor"}]}, "ground_state": {"method": "r²SCAN+rVV10", "program": "our DFT code", "energy_above_hull_meV_per_atom": 35, "magnetic_order": "none"}, "notes_on_the_results": {"notes": ["VASP then ran DD-RSH-CAM on two of the defect's structures and on the perfect cell, with the atoms held. Those are the states that were stable in r²SCAN or might become so, and the hybrid hasn't tested any other charge. The valence-band top is the perfect cell's highest level, moved by r²SCAN's step from its k-point to the true top, and the gap of 1.3 eV is DD-RSH-CAM's by our DFT code. These values leave out spin–orbit coupling, which narrows the ground state's gap by 0.19 eV. DD-RSH-CAM's share of exact exchange falls from 100% at short range to 12% at long range, which is the inverse of the crystal's electronic permittivity, and is half way between at 0.4 Å.", "As the Fermi level rises through the gap, the defect's charge goes from 0 to −1. (0/−1) is shallow: no deeper state of its hole was found, and a hydrogen-like model with a calculated band mass of 0.36 free-electron masses binds it by roughly 0.028 eV. No positive state was found to be stable in the gap.", "Counting from the valence-band top, the study from r²SCAN+rVV10's energies, in HSE06's gap of 1.0 eV, has (0/−1) shallow, about 0.028 eV from the valence-band top by a hydrogen-like model.", "At a charge of −1, it has 2 Se at 2.54 Å and 2 Te at 2.76 Å, where Hg had 2 Se at 2.67 to 2.70 Å and 2 Te at 2.81 Å.", "In DD-RSH-CAM some of the charge is in a band at a charge of 0, so that state is left out.", "These further numbers aren't settled. A state at a charge of 0 isn't counted, since some of the charge is in a band. If it is counted, then by DD-RSH-CAM's own states, at 0 and −1, (0/−1) lies 0.16 eV above the valence-band top. The energy of so spread a hole depends on the cell. At its one k-point, the perfect crystal's highest filled level lies 0.16 eV below the valence-band top, and the hole gains up to 0.19 eV by exchange with itself."]}, "run_times": {"this_property": ["Our DFT code, r²SCAN DFPT permittivity and Born charges with their ground state (12 atoms, 5×5×5 k-mesh, further k-points of its own for the field's response): 9.0 min on 4 vCPUs (Intel Xeon Platinum 8488C).", "Our DFT code, RPA@r²SCAN dielectric matrix at one q-point with its ground state (12 atoms, 2 k-points, 1,630 empty bands, 150 eV screening cutoff): 71 s on 16 vCPUs (AMD EPYC).", "Our DFT code, DD-RSH-CAM single point (12 atoms, 36 k-points): 3.7 min on 16 vCPUs (AMD EPYC).", "Our DFT code, r²SCAN single point, 2 runs (12 atoms): 14 s (3×3×3 k-mesh) and 35 s (5×5×5 k-mesh) on 4 vCPUs (AMD EPYC).", "Our DFT code, r²SCAN single point with band energies (12 atoms, 72 k-points, bands at 76 k-points): 23 s on 16 vCPUs (AMD EPYC).", "Our DFT code, r²SCAN single point with band energies (12 atoms, 72 k-points, bands at 4 k-points): 23 s on 4 vCPUs (AMD EPYC).", "Our DFT code, HSE06 single point (12 atoms, 36 k-points): 2.3 min on 16 vCPUs (AMD EPYC).", "Our DFT code, r²SCAN single point with band energies (12 atoms, 60 k-points, bands at 4 k-points): 24 s on 4 vCPUs (AMD EPYC).", "Our DFT code, r²SCAN DFPT Γ-point phonons, permittivity and Born charges with their ground state (12 atoms, 5×5×5 k-mesh, further k-points of its own for the field's response): 3.7 min on 16 vCPUs (AMD EPYC).", "pydefect, finite-size charge corrections, 10 runs: 2 to 3 s each on 4 vCPUs (AMD EPYC), summing to 23 s.", "Its runs, timed or not, include those on the perfect crystal, and the semilocal search for the defect's structures."]}}